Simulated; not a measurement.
{"material": "amorphous SiO₂/largely crystalline HfO₂ with an oxide layer of 75% Lu and 25% Ho", "family": "dipole layers between amorphous silica and largely crystalline hafnia", "design": {"dopant": "Ho", "codopant": "Lu", "share": 75}, "added_cations_1e14_per_cm2": {"Ho": 1.81, "Lu": 5.44}, "method": "Learned potentials made this structure. NEP89 quenched the two films, and PET-MAD relaxed them, and then, with every mass set to 25 u, melted the middle of the stack at 5000 K, held it at 3200 K for 4.5 ps, cooled it to 1400 K in 9 ps and then to 100 K, and relaxed it. r²SCAN in our DFT code at 500 eV (PAW, Γ point, dipole correction) then relaxed it for up to 12 steps, towards 0.12 eV/Å. Atoms tagged 0 stayed where the potentials put them, and those tagged 2 moved as one body. The undoped stacks' and crystalline oxides' values were calculated beforehand in our DFT code, with the same PAW files. A threshold shift is the vacuum step of a blank, which is the same stack with a layer of HfO₂, less this stack's. The learned potential is poor for open 4f shells, so it melted Y in place of Ho, and only the DFT relaxation tells the two apart. There Ho is trivalent, with its 4f electrons held in the core, so their levels are left out of the gap.", "check_against_measurements": "This method missed its check: for six elements, differences between mean shifts were 0.32 V off, where 0.25 was allowed and predicting no change gives 0.44. That supports a large change's direction, and not its size. The other quantities are unchecked. No measured shift was compared for Ho. No measured shift was compared for Lu.", "limits": "There is no silicon channel, gate metal or fixed charge, and the layer was put at the interface by hand. The potentials have no explicit long-range electrostatics. PET-MAD's energies favour large dipoles more than r²SCAN's do, so it probably exaggerates differences between layers. The slab's free faces can set its gap. The melt's height is fixed by an assumed volume for each oxide, which the added thickness mostly repeats.", "note": "This is one small glass. Its step scatters from glass to glass by 0.6 to 1.2 V, depending on the layer, so only the mean of many is a prediction. A state's shares are as our DFT code divides it among the atoms, and another division would give other shares.", "caution": "Some of these results are doubtful; see the notes after them.", "zero_of_the_shifts": "The blank only adds HfO₂ to HfO₂, which should shift nothing, yet its vacuum step lies 0.26 ± 0.05 V from that of the stack with no layer, for an unknown cause. So the zero of these shifts is unsure by about that much, and those from the blank were mostly more negative than the measured ones. This layer's mean shift is negative from the blank and positive from the stack with no layer, so the calculation doesn't show which way it moves a threshold.", "threshold_shift_of_all_cells_V": {"mean": -0.136, "standard_error": 0.077, "cells": 128, "mean_from_the_stack_with_no_layer": 0.129}, "r2SCAN": {"vacuum_step_hafnia_less_silica_eV": -0.702, "slab_gap_eV": 4.434, "highest_filled_state_shares": {"O": 0.93, "Si": 0.01, "Hf": 0.03, "Ho": 0.0, "Lu": 0.03}, "lowest_empty_state_shares": {"O": 0.4, "Si": 0.0, "Hf": 0.6, "Ho": 0.0, "Lu": 0.0}, "threshold_shift_V": -0.924, "largest_force_left_eV_per_angstrom": 0.104, "dopants": {"Ho": {"effective_coordination_number": 5.43, "oxygen_bond_angstrom": 2.226, "share_of_its_oxygens_on_Si": 0.17, "share_of_its_oxygens_on_Hf": 0.75}, "Lu": {"effective_coordination_number": 4.86, "oxygen_bond_angstrom": 2.187, "share_of_its_oxygens_on_Si": 0.4, "share_of_its_oxygens_on_Hf": 0.6}}, "Si_O_Si_bridges": 43, "oxygens_on_one_Si": 10, "O_O_bonds": 0}, "structure_from_the_learned_potentials": {"cell_angstrom": [10.5, 10.5, 29.0], "elements": "O O O Si O Si Si Si O O O O O O Si O Si Si O O O O O O Si O Si O O Si Si Si O Si O O O Si Si O O O O O O O O Si O O O Si O Si O O O O O O Si O Si O Si O Si O Si O Si O O O O O O O Hf O O O O O O Hf Hf Hf O Hf O Hf O O Hf O O O O O O O O O O Hf O O Hf O O O O Hf O Hf Hf O O O O Hf O Hf O O Hf O O O Hf Hf O O Hf Hf Hf Hf O Hf Hf O O Hf Ho O Lu Lu O Lu O O Lu Ho O O O Lu O O O Lu O O", "tags": "10100011111111100111100011000101010111110011101110101110000000100111000011211211212212221111122212121121122211221111222221211221111121222221222111111111111111111111", "positions_angstrom": [[4.319, 8.868, 10.789], [4.009, 0.845, 5.83], [1.027, 10.252, 14.827], [4.506, 9.771, 5.945], [3.148, 3.468, 6.297], [2.521, 4.906, 6.893], [3.402, 4.946, 9.867], [8.382, 3.026, 9.186], [5.957, 10.172, 12.364], [10.486, 6.11, 11.812], [8.84, 3.312, 13.678], [0.107, 8.587, 12.52], [2.033, 4.874, 10.763], [6.237, 7.123, 11.445], [6.962, 0.683, 13.187], [4.399, 2.02, 8.19], [7.486, 9.611, 6.136], [5.148, 2.442, 9.548], [6.136, 0.806, 14.579], [4.771, 1.252, 10.622], [3.371, 9.481, 14.83], [7.993, 0.663, 5.995], [10.472, 0.589, 6.379], [8.596, 8.468, 5.722], [5.253, 10.238, 10.94], [6.002, 6.434, 13.964], [9.773, 7.464, 6.278], [3.448, 8.718, 5.234], [9.188, 4.302, 8.407], [2.436, 0.01, 13.973], [3.411, 1.947, 6.892], [6.951, 6.346, 12.662], [0.634, 7.739, 5.388], [7.991, 3.347, 12.248], [2.069, 1.305, 7.55], [2.744, 1.579, 14.221], [2.34, 7.253, 12.27], [9.609, 7.505, 11.789], [1.582, 5.77, 12.063], [6.719, 2.86, 9.246], [2.666, 6.396, 6.185], [0.243, 10.16, 8.775], [9.326, 8.099, 10.288], [4.386, 3.719, 10.188], [1.84, 5.143, 13.523], [9.349, 5.873, 6.205], [6.263, 9.933, 9.734], [1.609, 8.634, 11.801], [1.339, 8.418, 10.194], [8.902, 1.745, 8.273], [6.899, 2.142, 12.399], [9.834, 4.478, 6.918], [4.014, 6.262, 10.518], [8.087, 3.953, 15.065], [8.766, 3.127, 10.794], [1.863, 9.152, 7.074], [10.144, 7.732, 7.854], [6.03, 9.548, 5.363], [9.42, 3.087, 6.113], [0.948, 4.583, 7.067], [9.185, 1.55, 6.673], [3.348, 5.159, 8.251], [5.065, 7.424, 10.426], [7.209, 9.273, 7.699], [2.166, 7.961, 5.959], [8.574, 5.535, 14.986], [10.489, 8.598, 9.224], [7.285, 4.819, 12.193], [1.078, 0.036, 7.435], [4.611, 9.432, 7.542], [5.838, 8.989, 8.497], [5.655, 7.423, 8.885], [8.352, 7.745, 19.854], [2.292, 9.977, 12.42], [1.727, 4.24, 23.714], [6.034, 6.136, 18.007], [0.545, 7.74, 20.065], [4.166, 0.731, 23.764], [9.909, 0.575, 18.224], [1.049, 4.253, 20.006], [1.762, 2.493, 21.757], [3.102, 0.578, 19.821], [1.726, 0.74, 23.71], [6.979, 7.734, 23.715], [0.552, 0.558, 20.097], [5.604, 4.234, 22.241], [0.356, 4.236, 22.239], [8.272, 5.983, 23.339], [10.281, 7.988, 16.028], [7.277, 2.608, 19.716], [8.341, 7.24, 12.74], [1.848, 6.105, 19.638], [4.024, 4.319, 15.793], [4.169, 4.233, 23.765], [5.604, 0.732, 22.242], [9.417, 0.736, 23.767], [8.576, 9.429, 18.006], [1.764, 9.484, 21.757], [1.505, 1.258, 17.63], [9.42, 4.235, 23.764], [0.646, 9.315, 18.03], [0.607, 4.059, 16.25], [9.735, 2.488, 21.949], [10.204, 2.576, 18.643], [5.912, 4.308, 20.107], [8.27, 9.483, 23.34], [9.74, 9.488, 21.951], [4.487, 2.483, 21.951], [7.185, 9.543, 19.572], [3.395, 5.886, 18.41], [7.014, 5.985, 21.755], [9.738, 5.985, 21.945], [0.537, 6.1, 18.07], [4.588, 1.064, 18.535], [5.838, 7.746, 20.05], [9.792, 4.368, 17.882], [8.269, 2.485, 23.341], [4.489, 9.482, 21.949], [7.015, 9.479, 21.758], [6.979, 4.237, 23.711], [1.728, 7.734, 23.708], [1.761, 8.816, 16.232], [1.765, 5.982, 21.752], [9.741, 7.749, 18.34], [4.878, 7.478, 16.253], [4.489, 5.982, 21.948], [0.353, 0.738, 22.241], [5.887, 0.762, 20.146], [2.174, 7.03, 15.589], [3.458, 2.84, 18.781], [1.997, 9.443, 19.63], [1.672, 2.287, 19.503], [9.42, 7.733, 23.761], [8.317, 0.856, 19.55], [0.356, 7.734, 22.236], [5.607, 7.732, 22.241], [3.02, 5.982, 23.337], [3.019, 2.484, 23.34], [4.169, 7.732, 23.765], [7.25, 6.008, 19.617], [3.02, 9.481, 23.339], [7.012, 2.483, 21.758], [6.976, 0.733, 23.711], [4.529, 7.633, 18.418], [0.365, 5.876, 15.116], [6.507, 3.733, 14.994], [4.771, 2.441, 14.978], [9.138, 9.701, 15.079], [8.429, 0.123, 13.352], [0.972, 2.0, 15.79], [5.682, 9.589, 18.133], [8.562, 3.509, 16.552], [7.032, 6.76, 16.013], [4.778, 4.286, 17.89], [8.425, 4.297, 19.524], [8.518, 6.207, 17.745], [9.656, 0.9, 16.263], [3.901, 6.133, 14.793], [6.092, 2.461, 18.149], [3.122, 7.804, 19.97], [7.308, 8.757, 15.577], [5.355, 9.67, 15.874], [3.12, 9.048, 17.742], [4.425, 1.075, 16.556]]}, "structure_after_r2SCAN": {"cell_angstrom": [10.5, 10.5, 29.0], "elements": "O O O Si O Si Si Si O O O O O O Si O Si Si O O O O O O Si O Si O O Si Si Si O Si O O O Si Si O O O O O O O O Si O O O Si O Si O O O O O O Si O Si O Si O Si O Si O Si O O O O O O O Hf O O O O O O Hf Hf Hf O Hf O Hf O O Hf O O O O O O O O O O Hf O O Hf O O O O Hf O Hf Hf O O O O Hf O Hf O O Hf O O O Hf Hf O O Hf Hf Hf Hf O Hf Hf O O Hf Ho O Lu Lu O Lu O O Lu Ho O O O Lu O O O Lu O O", "tags": "10100011111111100111100011000101010111110011101110101110000000100111000011211211212212221111122212121121122211221111222221211221111121222221222111111111111111111111", "positions_angstrom": [[4.347, 8.811, 10.783], [4.009, 0.845, 5.83], [1.147, 10.257, 14.566], [4.506, 9.771, 5.945], [3.148, 3.468, 6.297], [2.521, 4.906, 6.893], [3.434, 4.918, 9.856], [8.396, 3.017, 9.173], [5.939, 10.168, 12.348], [10.496, 6.103, 11.675], [8.918, 3.202, 13.572], [0.169, 8.56, 12.449], [2.035, 4.846, 10.68], [6.36, 7.115, 11.342], [7.06, 0.656, 13.047], [4.399, 2.02, 8.19], [7.486, 9.611, 6.136], [5.162, 2.415, 9.548], [6.386, 0.809, 14.508], [4.747, 1.217, 10.6], [3.485, 9.441, 14.551], [7.993, 0.663, 5.995], [10.472, 0.589, 6.379], [8.596, 8.468, 5.722], [5.237, 10.209, 10.924], [6.067, 6.319, 13.803], [9.773, 7.464, 6.278], [3.448, 8.718, 5.234], [9.188, 4.302, 8.407], [2.558, -0.009, 13.725], [3.411, 1.947, 6.892], [7.05, 6.289, 12.537], [0.634, 7.739, 5.388], [8.065, 3.296, 12.164], [2.069, 1.305, 7.55], [2.895, 1.555, 13.938], [2.358, 7.202, 12.174], [9.642, 7.502, 11.73], [1.569, 5.736, 11.972], [6.732, 2.846, 9.252], [2.666, 6.396, 6.185], [0.243, 10.16, 8.775], [9.315, 8.144, 10.263], [4.401, 3.686, 10.187], [1.808, 5.087, 13.416], [9.349, 5.873, 6.205], [6.26, 9.941, 9.723], [1.65, 8.586, 11.688], [1.358, 8.347, 10.093], [8.902, 1.745, 8.273], [6.927, 2.123, 12.277], [9.834, 4.478, 6.918], [4.099, 6.184, 10.559], [8.201, 3.884, 14.954], [8.859, 3.048, 10.742], [1.863, 9.152, 7.074], [10.144, 7.732, 7.854], [6.03, 9.548, 5.363], [9.42, 3.087, 6.113], [0.948, 4.583, 7.067], [9.185, 1.55, 6.673], [3.348, 5.159, 8.251], [5.106, 7.381, 10.42], [7.209, 9.273, 7.699], [2.166, 7.961, 5.959], [8.714, 5.449, 14.821], [10.484, 8.6, 9.204], [7.408, 4.784, 12.039], [1.078, 0.036, 7.435], [4.611, 9.432, 7.542], [5.838, 8.989, 8.497], [5.655, 7.423, 8.885], [8.439, 7.706, 19.574], [2.355, 9.959, 12.183], [1.82, 4.182, 23.403], [6.125, 6.074, 17.728], [0.632, 7.684, 19.757], [4.259, 0.673, 23.453], [9.992, 0.526, 17.927], [1.099, 4.221, 19.655], [1.856, 2.435, 21.446], [3.189, 0.534, 19.538], [1.819, 0.682, 23.399], [7.072, 7.676, 23.404], [0.645, 0.485, 19.792], [5.697, 4.176, 21.93], [0.449, 4.178, 21.927], [8.365, 5.925, 23.027], [10.37, 7.972, 15.758], [7.366, 2.55, 19.406], [8.403, 7.219, 12.704], [1.942, 6.066, 19.325], [4.094, 4.253, 15.558], [4.262, 4.175, 23.454], [5.697, 0.674, 21.931], [9.51, 0.678, 23.455], [8.665, 9.376, 17.709], [1.858, 9.426, 21.445], [1.581, 1.215, 17.335], [9.513, 4.177, 23.453], [0.739, 9.274, 17.745], [0.687, 3.975, 16.072], [9.828, 2.43, 21.637], [10.28, 2.49, 18.424], [5.991, 4.251, 19.792], [8.363, 9.424, 23.029], [9.833, 9.43, 21.64], [4.58, 2.424, 21.64], [7.275, 9.496, 19.271], [3.504, 5.817, 18.146], [7.107, 5.927, 21.444], [9.831, 5.927, 21.634], [0.665, 6.087, 17.713], [4.665, 1.017, 18.244], [5.927, 7.686, 19.755], [9.928, 4.307, 17.716], [8.362, 2.427, 23.03], [4.582, 9.424, 21.637], [7.108, 9.421, 21.446], [7.072, 4.179, 23.4], [1.821, 7.675, 23.397], [1.847, 8.82, 15.971], [1.858, 5.923, 21.441], [9.823, 7.712, 18.063], [4.964, 7.423, 15.996], [4.582, 5.924, 21.637], [0.446, 0.68, 21.93], [5.973, 0.705, 19.841], [2.278, 7.028, 15.386], [3.536, 2.79, 18.484], [2.093, 9.4, 19.337], [1.762, 2.225, 19.21], [9.513, 7.675, 23.45], [8.394, 0.801, 19.24], [0.449, 7.676, 21.925], [5.7, 7.674, 21.93], [3.113, 5.924, 23.026], [3.112, 2.426, 23.028], [4.262, 7.674, 23.454], [7.351, 5.952, 19.336], [3.113, 9.423, 23.028], [7.105, 2.425, 21.447], [7.069, 0.675, 23.4], [4.615, 7.576, 18.146], [0.471, 5.849, 15.07], [6.615, 3.734, 14.862], [4.894, 2.401, 14.762], [9.21, 9.636, 14.817], [8.52, 0.056, 13.053], [1.056, 1.963, 15.494], [5.779, 9.527, 17.842], [8.647, 3.429, 16.44], [7.124, 6.676, 15.787], [4.874, 4.227, 17.631], [8.521, 4.239, 19.31], [8.633, 6.13, 17.522], [9.747, 0.856, 15.971], [3.969, 6.08, 14.585], [6.159, 2.406, 17.852], [3.209, 7.753, 19.68], [7.393, 8.667, 15.3], [5.458, 9.602, 15.618], [3.223, 9.019, 17.463], [4.473, 0.999, 16.275]]}, "notes_on_the_results": {"known_limit": "Where our DFT code holds a lanthanide's 4f shell in the core, it uses pslibrary's PAW files with an added f projector. That projector was set by agreement with VASP, so a repeat in VASP isn't wholly independent. "}, "run_times": ["melt and quench of 2 cells with the learned potential PET-MAD, 64 runs (164 atoms): 2,231 to 6,120 s each on 4 vCPUs (AMD EPYC, Intel Xeon).", "r²SCAN relaxation in our DFT code, 128 runs (164 atoms): 119 to 1,340 s each on 16 vCPUs (AMD EPYC, Intel Xeon).", "HSE06 single point in our DFT code, 4 runs (164 atoms): 562 to 1,025 s each on 16 vCPUs (AMD EPYC, Intel Xeon)."]}